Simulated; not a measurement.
{"formula": "Ba4Al3Si5", "space_group": "P-6m2", "property": "plasma frequency and Fermi velocity", "method": {"name": "r²SCAN", "program": "The DFT code and BoltzTraP2 26.3.1", "known_error": "In our tests on 28 metals, its plasma frequencies missed the measured ones by 13% in the median and were mostly too high, most of all in the magnets Fe and FeSn, at 1.7 and 2.6 times the measured."}, "notes": ["BoltzTraP2 interpolated the bands from 364 irreducible k-points. The sums over the Fermi surface are at 300 K, without spin–orbit coupling. The plasma frequency is Drude's, unscreened. All electrons are taken to have one mean free path λ, which isn't calculated. Correlations that make electrons heavier are left out."], "structure": {"cell": {"a": 4.276, "c": 20.656}, "sites": [["Ba", "2g", 0, 0, 0.1264], ["Ba", "2g", 0, 0, 0.3815], ["Al", "1c", "1/3", "2/3", 0], ["Al", "2i", "2/3", "1/3", 0.2519], ["Si", "1d", "1/3", "2/3", 0.5], ["Si", "1e", "2/3", "1/3", 0], ["Si", "1f", "2/3", "1/3", 0.5], ["Si", "2h", "1/3", "2/3", 0.2525]], "relaxed_in": "r²SCAN", "starting_structure": "a calculated one, made by putting other elements into a structure from the Materials Project or the Crystallography Open Database and relaxing it with the learned potential PET-OMat"}, "values": {"plasma_frequency_eV": 3.48, "rms_fermi_velocity_1e5_m_per_s": 5.43, "resistivity_times_mean_free_path_1e-16_ohm_m2": 22.6, "lowest_plasma_frequency_eV": 1.64, "highest_plasma_frequency_eV": 4.1, "resistivity_times_mean_free_path_along_best_axis_1e-16_ohm_m2": 16.5, "resistivity_times_mean_free_path_along_worst_axis_1e-16_ohm_m2": 87.0}, "ground_state": {"method": "r²SCAN", "program": "dft", "energy_above_hull_meV_per_atom": 11, "magnetic_order": "none"}, "notes_on_the_results": {"notes": ["The plasma frequency is 4.10 eV in the ab plane and 1.64 along c, with a root mean square of 3.48. On their own k-mesh, these sums have 0.43 states per eV and atom at the Fermi level.", "The resistivity times λ is 16.5 × 10⁻¹⁶ Ω m² in the ab plane and 87.0 along c, with a harmonic mean of 22.6."]}, "run_times": {"this_property": ["r²SCAN single point with band energies (12 atoms, 162 k-points, bands at 32 k-points): 20 s on 4 vCPUs (AMD EPYC).", "r²SCAN single point with band energies, 6 runs (12 atoms, 162 k-points): from 12 s (bands at 81 k-points) to 24 s (bands at 320 k-points) on 16 vCPUs (AMD EPYC), summing to 1.9 min.", "BoltzTraP2, band interpolation and Boltzmann transport, 4 runs (12 atoms): from 3 s (5 bands, 32 irreducible k-points) to 5 s (6 bands, 364 irreducible k-points) on 4 vCPUs (AMD EPYC), summing to 16 s.", "Together these used 33 vCPU-minutes."]}}